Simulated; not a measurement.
{"formula": "SrAg2GaGe", "space_group": "I4mm", "property": "relaxed structure and formation energy", "method": {"name": "r²SCAN", "program": "dft", "known_error": "On alloys and other crystals with few anions or none in our tests, it missed measured formation enthalpies by 0.05 eV per atom and volumes by 1.5% on average. Its competing phases and elements may have used any of our builds. Put on one zero, their energies agreed within 0.13 meV per atom in nine of ten, but about one magnetic run in fifty ended in another state."}, "notes": ["A learned potential took the relaxation's first steps, and DFT finished it. No distortion of lower symmetry was looked for, except any that an order of spins or orbitals brings, so the crystal may be unstable against one.", "The hull is built from a list of measured and predicted phases of these elements, in the same method. Most of those were relaxed by a learned potential and then loosely by DFT, which in a few left the potential's cell as it was.", "In our tests the cohesive energies of 22 transition metals missed by 0.4 eV per atom on average, and a compound carries its elements' errors in proportion.", "The states at the Fermi level are averaged over about 0.1 eV.", "The formation energy is relative to fcc Sr (ferromagnetic in r²SCAN, unlike the real metal; the moments lower that metal by about 8 meV per Sr atom), fcc Ag, α-Ga and diamond Ge.", "Our list of phases has no other structure of this formula, so none was compared."], "structure": {"cell": {"a": 4.522, "c": 10.554}, "sites": [["Sr", "2a", 0, 0, 0], ["Ag", "4b", 0, 0.5, 0.247], ["Ga", "2a", 0, 0, 0.3795], ["Ge", "2a", 0, 0, 0.614]], "relaxed_in": "r²SCAN", "before_relaxation": {"source": "a calculated one from the Open Quantum Materials Database", "space_group": "I4mm", "cell": {"a": 4.578, "c": 10.641}, "sites": [["Sr", "2a", 0, 0, 0], ["Ag", "4b", 0, 0.5, 0.2469], ["Ga", "2a", 0, 0, 0.3794], ["Ge", "2a", 0, 0, 0.6158]]}}, "values": {"formation_energy_eV_per_atom": -0.356, "energy_above_hull_meV_per_atom": 30, "cohesive_energy_eV_per_atom": 3.21, "band_gap_eV": 0.0, "states_at_fermi_level_per_eV_per_atom": 0.37, "unenhanced_sommerfeld_coefficient_mJ_per_K2_per_mol_of_atoms": 0.86, "density_g_per_cm3": 6.86, "volume_Å3_per_atom": 21.59, "magnetic_order": "none", "dimensions_of_bonding": 3, "is_polar": true, "nearest_neighbours_Å": {"Ga–Ge": 2.48, "Ag–Ga": 2.66, "Sr–Ge": 3.42}, "neighbours": {"Sr": "4 Ge at 3.42 Å, 4 Ga at 3.44 Å and 8 Ag (4 at 3.45 and 4 at 3.50 Å) [1 more Ge at 4.07 Å]", "Ag": "2 Ga at 2.66 Å, 2 Ge at 2.66 Å, 4 Ag at 3.20 Å and 4 Sr (2 at 3.45 and 2 at 3.50 Å) [distorted cuboctahedron]", "Ga": "1 Ge at 2.48 Å, 4 Ag at 2.66 Å and 4 Sr at 3.44 Å", "Ge": "1 Ga at 2.48 Å, 4 Ag at 2.66 Å and 4 Sr at 3.42 Å [1 more Sr at 4.07 Å]"}, "lowest_mixture_of_other_formulas": [{"formula": "Sr2AgGe3", "space_group": "Fmmm", "share_of_atoms": 0.343, "formation_energy_eV_per_atom": -0.6, "structure_is_from": "OQMD"}, {"formula": "Ag", "share_of_atoms": 0.343}, {"formula": "Sr2Ga3Ge", "space_group": "Fmmm", "share_of_atoms": 0.171, "formation_energy_eV_per_atom": -0.647, "structure_is_from": "OQMD"}, {"formula": "SrGa4", "space_group": "I4/mmm", "share_of_atoms": 0.143, "formation_energy_eV_per_atom": -0.479, "structure_is_from": "the Materials Project"}], "energy_above_that_mixture_meV_per_atom": 30}, "notes_on_the_results": {"notes": ["No lower state came from starting with parallel spins."]}, "run_times": {"relaxation_and_ground_state": ["The learned potential PET-MAD, first guess at the structure, which DFT may not use (5 atoms): 13 s on 4 vCPUs (AMD EPYC).", "r²SCAN single point, 5 runs (5 atoms): from 6 s (75 k-points, spin-polarised) to 11 s (288 k-points, spin-polarised, light settings) on 4 vCPUs (AMD EPYC), summing to 43 s.", "r²SCAN relaxation, 2 runs (5 atoms): 22 s (400 k-points, 6 steps) and 27 s (864 k-points, 5 steps) on 4 vCPUs (AMD EPYC).", "r²SCAN single point with band energies (5 atoms, 400 k-points, bands at 199 k-points): 25 s on 4 vCPUs (AMD EPYC).", "Together these used 8.7 vCPU-minutes."]}}